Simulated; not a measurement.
{"formula": "RbNaCd3O4", "space_group": "Cm", "property": "Bader charges", "method": {"name": "r²SCAN, with Bader's analysis of the density", "program": "our DFT code", "known_error": "In our tests on over 100 crystals, our DFT code's and VASP's mean charges of an element differed by 0.01 e in the median, and by about 0.3 e at most, in perchlorates, where our DFT code's match a calculation with all the electrons."}, "notes": ["Sites are numbered by element in the order of the structure's list, and are given only where an element's atoms differ by 0.05 e or more.", "A Bader charge is not an oxidation state: in a salt it's usually smaller, and in an alloy it also counts how the atoms share the space.", "Our own script averages the atoms' charges, and gives any maximum of the density on a bond between two like atoms of a non-metal or metalloid to those atoms.", "The remaining notes are on the crystal's structure and ground state.", "The gap of an oxide of Zn, Cd, In or tetravalent Sn in r²SCAN is often half the real one."], "structure": {"cell": {"a": 12.974, "b": 3.678, "c": 9.089, "beta": 135.02}, "sites": [["Rb", "2a", 0, 0, 0], ["Na", "2a", 0.186, 0, 0.5529], ["Cd", "2a", 0.3842, 0, 0.2009], ["Cd", "2a", 0.6359, 0, 0.8132], ["Cd", "2a", 0.813, 0, 0.4487], ["O", "2a", 0.2432, 0, 0.8511], ["O", "2a", 0.4084, 0, 0.6403], ["O", "2a", 0.6025, 0, 0.3507], ["O", "2a", 0.773, 0, 0.1717]], "relaxed_in": "r²SCAN", "starting_structure": "a calculated one from the Materials Project"}, "values": {"mean_charges_e": {"Rb": 0.83, "Na": 0.85, "Cd": 1.14, "O": -1.27}, "charges_of_unlike_sites_e": {"O1": -1.27, "O2": -1.25, "O3": -1.34, "O4": -1.24}, "mean_basin_volumes_Å3": {"Rb": 24.9, "Na": 8.6, "Cd": 18.2, "O": 16.3}}, "ground_state": {"method": "r²SCAN", "program": "our DFT code", "energy_above_hull_meV_per_atom": 7, "magnetic_order": "none"}, "run_times": {"this_property": ["Our DFT code, r²SCAN single point with Bader charges (9 atoms, 300 k-points): 27 s on 4 vCPUs (AMD EPYC)."]}}